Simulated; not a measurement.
{"formula": "YbAgSn", "space_group": "P-6m2", "property": "orbital make-up of the electronic states", "method": {"name": "r²SCAN, with Löwdin's projections of the states", "program": "our DFT code", "known_error": "In our tests on 61 crystals, our DFT code and VASP agreed within 0.05 eV on a centre and 1 point on a share nine times in ten, but another choice of orbitals often changes a share by 10 to 60% of itself, and typically moves a centre by 0.1 eV, or by 0.3 for an early metal's d and 0.7 for a metal's p."}, "notes": ["Our DFT code projects the states on free atoms' orbitals, made orthogonal by Löwdin's method, and our own script averages over energy, so counts and shares are approximate.", "A shell's centre is the mean energy of the middle 80% of its filled states, over all its element's atoms, and its marks are the means around their 10% and 90% points. Its count includes its share of the bonds, so a formally empty shell has one too.", "Energies are from the Fermi level, and states are counted down to −12 eV, or −17 for Yb 5d, Sn 5s and Sn 5p. A shell may have gaps between its marks, so its centre is a mean and needn't be a level. Weight in a distant band can pull a mark far out, and the centre too.", "Densities of states are of both spins, and are converged to about 5%, except beside narrow peaks and in dips. Those at the Fermi level are averaged over about 0.1 eV, so beside a steep edge they take in its tail.", "The rest of the states lies in shells that aren't named, such as most elements' outer s, or in no orbital, as between the atoms. Most metals' empty p shells aren't projected on, so their neighbours' counts and shares take in part of that weight.", "The d shell of Yb is wide enough to take in part of the neighbours' states, so its weight in the filled states and at the Fermi level can be too high.", "These states are calculated without spin–orbit coupling, which would split Sn 5p and Yb 4f.", "The remaining notes are on the crystal's structure and ground state.", "r²SCAN binds trivalent Yb too weakly, by about 0.6 eV for each Yb atom beyond its usual error, and divalent YbCl₂ by 0.4, in our tests against measurement. It also puts Yb's filled 4f levels too high, which narrows the gap of a compound of divalent Yb or closes it."], "caution": "Some of these results are doubtful; see the notes after them.", "structure": {"cell": {"a": 4.782, "c": 10.808}, "sites": [["Yb", "1a", 0, 0, 0], ["Yb", "2g", 0, 0, 0.3327], ["Ag", "1d", "1/3", "2/3", 0.5], ["Ag", "2i", "2/3", "1/3", 0.1937], ["Sn", "1f", "2/3", "1/3", 0.5], ["Sn", "2h", "1/3", "2/3", 0.1476]], "relaxed_in": "r²SCAN", "starting_structure": "a measured one from the Crystallography Open Database"}, "values": {"filled_shells": {"Yb 5d": {"electrons_per_atom": 1.9, "centre_eV": -3.29, "lower_mark_eV": -8.1, "upper_mark_eV": -0.6}, "Yb 4f": {"electrons_per_atom": 13.8, "centre_eV": -0.2, "lower_mark_eV": -0.3, "upper_mark_eV": -0.1}, "Ag 4d": {"electrons_per_atom": 9.8, "centre_eV": -5.18, "lower_mark_eV": -5.6, "upper_mark_eV": -4.4}, "Sn 5s": {"electrons_per_atom": 1.3, "centre_eV": -7.66, "lower_mark_eV": -8.9, "upper_mark_eV": -3.4}, "Sn 5p": {"electrons_per_atom": 3.1, "centre_eV": -2.4, "lower_mark_eV": -5.4, "upper_mark_eV": -0.7}}, "states_at_the_fermi_level_per_eV_per_atom": 0.82, "mean_states_per_eV_per_atom_in_ranges_from_the_fermi_level": {"−1.5 to 0 eV": 3.48, "−0.3 to 0 eV": 15.18, "0 to 0.3 eV": 0.25, "0 to 1.5 eV": 0.38}, "shares_at_the_fermi_level_percent": {"Yb 4f": 87, "Sn 5p": 6, "Yb 5d": 5, "Ag 4d": 1, "the rest": 1}, "states_at_the_fermi_level_per_eV_per_atom_of_its_element": {"Yb 5d": 0.13, "Yb 4f": 2.13, "Ag 4d": 0.023, "Sn 5s": 0.006, "Sn 5p": 0.15}}, "ground_state": {"method": "r²SCAN", "program": "our DFT code", "energy_above_hull_meV_per_atom": 0, "magnetic_order": "none"}, "notes_on_the_results": {"notes": ["Averaged over about 0.1 eV, the curve that gives the ranges' means has 1.624 at its own Fermi level, so the figures at the Fermi level depend much on how the states are smeared and sampled.", "Within 1.5 eV of the Fermi level the density of states, per eV and atom and averaged over about 0.1 eV, is highest (22.20) at −0.20 eV. It stays above half of that from −0.28 to −0.12 eV. Within 1.5 eV of the Fermi level it is lowest (0.15) at +0.35 eV.", "The remaining notes are on the crystal's structure and ground state.", "Spin–orbit coupling takes the ground state's density of states at the Fermi level from 0.82 to 5.26 per eV per atom. So large a change may come from a sharp peak, and is then unreliable."]}, "run_times": {"this_property": ["Our DFT code, r²SCAN single point with density of states (9 atoms, 324 k-points, 1,536-point k-mesh for the density of states): 42 s on 16 vCPUs (AMD EPYC)."]}}